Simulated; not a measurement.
{"formula": "AlVO3", "space_group": "P1", "property": "electric field gradients and quadrupole couplings", "method": {"name": "r²SCAN+U (U = 1 eV on V)", "program": "dft", "known_error": "In our tests on 74 crystals, none a known magnet or with a U, 83 quadrupole couplings lay typically 10% from the measured ones, but small ones can be far off, and in four salts with nearly degenerate d orbitals Fe's Mössbauer splittings were mostly 1.6 to 3 times too large."}, "notes": ["The gradients are for atoms at rest. Vzz is the tensor's principal value of largest size. A coupling is the size of eQVzz/h, for the isotope's tabulated quadrupole moment Q (Stone, IAEA, INDC(NDS)-0833, 2021). A site's number counts its element's sites in the structure's order.", "The gradients are those of the magnetic state, whose order, uneven filling of the orbitals or slight distortion can give a site a gradient or an asymmetry that the structure's symmetry forbids. Where it makes a site's atoms differ, the largest is given. An NQR line leaves out the hyperfine field of that order, which would split it.", "The remaining notes are on the crystal's structure and ground state.", "In our tests on oxides, the gap in r²SCAN with a U missed measured ones by 0.5 eV on average, and was about as often too wide as too narrow.", "r²SCAN+U can choose the wrong magnetic order, or give one to a crystal that really has none.", "With a U, an order of the d orbitals can distort a crystal far more than it really does."], "caution": "Some of these results are doubtful; see the notes after them.", "structure": {"cell": {"a": 5.764, "b": 5.775, "c": 12.982, "alpha": 77.66, "beta": 77.26, "gamma": 89.91}, "sites": [["Al", "1a", 0, 0, 0], ["Al", "1a", 0.0004, 0.4834, 0.0004], ["Al", "1a", 0.125, 0.8555, 0.7513], ["Al", "1a", 0.3285, 0.3252, 0.3381], ["Al", "1a", 0.5353, 0.7752, 0.9295], ["Al", "1a", 0.6593, 0.651, 0.6769], ["Al", "1a", 0.7822, 0.5263, 0.4304], ["Al", "1a", 0.8762, 0.1272, 0.2436], ["V", "1a", 0.0029, 0.9886, 0.5037], ["V", "1a", 0.169, 0.6583, 0.1738], ["V", "1a", 0.3291, 0.8266, 0.3367], ["V", "1a", 0.3325, 0.3213, 0.8386], ["V", "1a", 0.4898, 0.9908, 0.5019], ["V", "1a", 0.6558, 0.6595, 0.1731], ["V", "1a", 0.6642, 0.1604, 0.6776], ["V", "1a", 0.8296, 0.3193, 0.8386], ["O", "1a", 0.0761, 0.0609, 0.8403], ["O", "1a", 0.0771, 0.5603, 0.3435], ["O", "1a", 0.0795, 0.5735, 0.844], ["O", "1a", 0.0884, 0.0852, 0.3306], ["O", "1a", 0.2118, 0.2443, 0.9925], ["O", "1a", 0.226, 0.739, 0.0054], ["O", "1a", 0.2496, 0.7727, 0.4927], ["O", "1a", 0.2551, 0.2198, 0.4839], ["O", "1a", 0.4032, 0.4299, 0.1921], ["O", "1a", 0.4112, 0.8781, 0.1801], ["O", "1a", 0.4274, 0.8948, 0.6714], ["O", "1a", 0.4387, 0.4174, 0.686], ["O", "1a", 0.5694, 0.5671, 0.3439], ["O", "1a", 0.5756, 0.0649, 0.8419], ["O", "1a", 0.5817, 0.0918, 0.3311], ["O", "1a", 0.5849, 0.5809, 0.8376], ["O", "1a", 0.7394, 0.7394, 0.5154], ["O", "1a", 0.741, 0.2305, 0.511], ["O", "1a", 0.7685, 0.7398, 0.0057], ["O", "1a", 0.793, 0.2477, 0.9907], ["O", "1a", 0.8714, 0.4094, 0.6844], ["O", "1a", 0.9045, 0.8871, 0.671], ["O", "1a", 0.92, 0.4219, 0.1586], ["O", "1a", 0.9197, 0.9107, 0.1596]], "relaxed_in": "r²SCAN+U (U = 1 eV on V)", "starting_structure": "a calculated one from the Materials Project"}, "values": {"sites": {"Al1": {"Vzz_1e21_V_per_m2": 1.65, "asymmetry": 0.6, "Vzz_axis": "towards a neighbouring O", "isotope": "27Al", "quadrupole_coupling_size_MHz": 5.86, "highest_NQR_line_MHz": 1.66}, "Al2": {"Vzz_1e21_V_per_m2": 1.21, "asymmetry": 0.65, "Vzz_axis": "towards a neighbouring O", "isotope": "27Al", "quadrupole_coupling_size_MHz": 4.28, "highest_NQR_line_MHz": 1.2}, "Al3": {"Vzz_1e21_V_per_m2": 0.62, "asymmetry": 0.18, "Vzz_axis": "at 47° to its shortest bond (to O)", "isotope": "27Al", "quadrupole_coupling_size_MHz": 2.21, "highest_NQR_line_MHz": 0.658}, "Al4": {"Vzz_1e21_V_per_m2": -4.22, "asymmetry": 0.15, "Vzz_axis": "towards a neighbouring O", "isotope": "27Al", "quadrupole_coupling_size_MHz": 14.9, "highest_NQR_line_MHz": 4.46}, "Al5": {"Vzz_1e21_V_per_m2": 0.51, "asymmetry": 0.8, "Vzz_axis": "towards a neighbouring O", "isotope": "27Al", "quadrupole_coupling_size_MHz": 1.8, "highest_NQR_line_MHz": 0.493}, "Al6": {"Vzz_1e21_V_per_m2": 2.45, "asymmetry": 0.39, "Vzz_axis": "towards a neighbouring O", "isotope": "27Al", "quadrupole_coupling_size_MHz": 8.69, "highest_NQR_line_MHz": 2.54}, "Al7": {"Vzz_1e21_V_per_m2": 0.41, "asymmetry": 0.59, "Vzz_axis": "towards a neighbouring O", "isotope": "27Al", "quadrupole_coupling_size_MHz": 1.47, "highest_NQR_line_MHz": 0.415}, "Al8": {"Vzz_1e21_V_per_m2": 0.31, "asymmetry": 0.98, "isotope": "27Al", "quadrupole_coupling_size_MHz": 1.11, "highest_NQR_line_MHz": 0.294}, "V1": {"Vzz_1e21_V_per_m2": -4.85, "asymmetry": 0.27, "isotope": "51V", "quadrupole_coupling_size_MHz": 6.1, "highest_NQR_line_MHz": 1.3}, "V2": {"Vzz_1e21_V_per_m2": -6.12, "asymmetry": 0.22, "isotope": "51V", "quadrupole_coupling_size_MHz": 7.69, "highest_NQR_line_MHz": 1.64}, "V3": {"Vzz_1e21_V_per_m2": 7.64, "asymmetry": 0.36, "isotope": "51V", "quadrupole_coupling_size_MHz": 9.6, "highest_NQR_line_MHz": 2.03}, "V4": {"Vzz_1e21_V_per_m2": 9.99, "asymmetry": 0.4, "isotope": "51V", "quadrupole_coupling_size_MHz": 12.6, "highest_NQR_line_MHz": 2.65}, "V5": {"Vzz_1e21_V_per_m2": -5.38, "asymmetry": 0.24, "isotope": "51V", "quadrupole_coupling_size_MHz": 6.77, "highest_NQR_line_MHz": 1.44}, "V6": {"Vzz_1e21_V_per_m2": -5.29, "asymmetry": 0.24, "isotope": "51V", "quadrupole_coupling_size_MHz": 6.66, "highest_NQR_line_MHz": 1.42}, "V7": {"Vzz_1e21_V_per_m2": -9.88, "asymmetry": 0.59, "isotope": "51V", "quadrupole_coupling_size_MHz": 12.4, "highest_NQR_line_MHz": 2.56}, "V8": {"Vzz_1e21_V_per_m2": 9.34, "asymmetry": 0.26, "isotope": "51V", "quadrupole_coupling_size_MHz": 11.7, "highest_NQR_line_MHz": 2.5}, "O1": {"Vzz_1e21_V_per_m2": 3.08, "asymmetry": 0.15, "isotope": "17O", "quadrupole_coupling_size_MHz": 1.91, "highest_NQR_line_MHz": 0.57}, "O2": {"Vzz_1e21_V_per_m2": 3.75, "asymmetry": 0.18, "isotope": "17O", "quadrupole_coupling_size_MHz": 2.32, "highest_NQR_line_MHz": 0.692}, "O3": {"Vzz_1e21_V_per_m2": 2.84, "asymmetry": 0.07, "isotope": "17O", "quadrupole_coupling_size_MHz": 1.76, "highest_NQR_line_MHz": 0.526}, "O4": {"Vzz_1e21_V_per_m2": 3.66, "asymmetry": 0.16, "isotope": "17O", "quadrupole_coupling_size_MHz": 2.27, "highest_NQR_line_MHz": 0.677}, "O5": {"Vzz_1e21_V_per_m2": 1.91, "asymmetry": 0.96, "isotope": "17O", "quadrupole_coupling_size_MHz": 1.19, "highest_NQR_line_MHz": 0.316}, "O6": {"Vzz_1e21_V_per_m2": 3.18, "asymmetry": 0.12, "isotope": "17O", "quadrupole_coupling_size_MHz": 1.97, "highest_NQR_line_MHz": 0.588}, "O7": {"Vzz_1e21_V_per_m2": -3.0, "asymmetry": 0.38, "isotope": "17O", "quadrupole_coupling_size_MHz": 1.86, "highest_NQR_line_MHz": 0.542}, "O8": {"Vzz_1e21_V_per_m2": -3.22, "asymmetry": 0.11, "isotope": "17O", "quadrupole_coupling_size_MHz": 1.99, "highest_NQR_line_MHz": 0.597}, "O9": {"Vzz_1e21_V_per_m2": -3.18, "asymmetry": 0.11, "isotope": "17O", "quadrupole_coupling_size_MHz": 1.97, "highest_NQR_line_MHz": 0.589}, "O10": {"Vzz_1e21_V_per_m2": -2.85, "asymmetry": 0.42, "isotope": "17O", "quadrupole_coupling_size_MHz": 1.77, "highest_NQR_line_MHz": 0.513}, "O11": {"Vzz_1e21_V_per_m2": 3.17, "asymmetry": 0.89, "isotope": "17O", "quadrupole_coupling_size_MHz": 1.96, "highest_NQR_line_MHz": 0.529}, "O12": {"Vzz_1e21_V_per_m2": 2.37, "asymmetry": 0.71, "isotope": "17O", "quadrupole_coupling_size_MHz": 1.46, "highest_NQR_line_MHz": 0.406}, "O13": {"Vzz_1e21_V_per_m2": 3.47, "asymmetry": 0.21, "isotope": "17O", "quadrupole_coupling_size_MHz": 2.15, "highest_NQR_line_MHz": 0.64}, "O14": {"Vzz_1e21_V_per_m2": 3.15, "asymmetry": 0.38, "isotope": "17O", "quadrupole_coupling_size_MHz": 1.95, "highest_NQR_line_MHz": 0.569}, "O15": {"Vzz_1e21_V_per_m2": 3.92, "asymmetry": 0.19, "isotope": "17O", "quadrupole_coupling_size_MHz": 2.43, "highest_NQR_line_MHz": 0.722}, "O16": {"Vzz_1e21_V_per_m2": 3.01, "asymmetry": 0.16, "isotope": "17O", "quadrupole_coupling_size_MHz": 1.86, "highest_NQR_line_MHz": 0.556}, "O17": {"Vzz_1e21_V_per_m2": 3.29, "asymmetry": 0.22, "isotope": "17O", "quadrupole_coupling_size_MHz": 2.04, "highest_NQR_line_MHz": 0.606}, "O18": {"Vzz_1e21_V_per_m2": 3.07, "asymmetry": 0.2, "isotope": "17O", "quadrupole_coupling_size_MHz": 1.9, "highest_NQR_line_MHz": 0.565}, "O19": {"Vzz_1e21_V_per_m2": 3.06, "asymmetry": 0.14, "isotope": "17O", "quadrupole_coupling_size_MHz": 1.89, "highest_NQR_line_MHz": 0.565}, "O20": {"Vzz_1e21_V_per_m2": -2.23, "asymmetry": 0.89, "isotope": "17O", "quadrupole_coupling_size_MHz": 1.38, "highest_NQR_line_MHz": 0.371}, "O21": {"Vzz_1e21_V_per_m2": -1.56, "asymmetry": 0.84, "isotope": "17O", "quadrupole_coupling_size_MHz": 0.967, "highest_NQR_line_MHz": 0.263}, "O22": {"Vzz_1e21_V_per_m2": 3.27, "asymmetry": 0.62, "isotope": "17O", "quadrupole_coupling_size_MHz": 2.03, "highest_NQR_line_MHz": 0.572}, "O23": {"Vzz_1e21_V_per_m2": 3.18, "asymmetry": 0.17, "isotope": "17O", "quadrupole_coupling_size_MHz": 1.97, "highest_NQR_line_MHz": 0.588}, "O24": {"Vzz_1e21_V_per_m2": 3.22, "asymmetry": 0.25, "isotope": "17O", "quadrupole_coupling_size_MHz": 1.99, "highest_NQR_line_MHz": 0.591}}}, "ground_state": {"method": "r²SCAN+U", "program": "dft", "energy_above_hull_meV_per_atom": 92, "magnetic_order": "ferrimagnetic", "kind_of_order_is_decided_in_this_method": false}, "notes_on_the_results": {"notes": ["By Löwdin's projections, Al1's p orbital along the axis of Vzz holds 0.43 electrons, and the two across it 0.43 each on average; Al4's p orbital along the axis of Vzz holds 0.46 electrons, and the two across it 0.43 each on average; Al6's p orbital along the axis of Vzz holds 0.43 electrons, and the two across it 0.45 each on average. These counts move charge from anions to cations, so they compare only between sites with like neighbours, and to about 0.03 electron. In our tests an imbalance of under 0.2 electron followed the gradient poorly.", "Where the asymmetry is near 1, Vzz's sign and axis say little.", "The remaining notes are on the crystal's structure and ground state.", "The crystal's structure is within 0.1 Å of space group Cm.", "The crystal's relaxation began in space group Cm with 40 atoms in the primitive cell, and didn't keep that symmetry.", "Another structure of this formula, one from the Materials Project in space group R-3, lies 68 meV per atom below the crystal.", "The magnetic order is undecided, since the lowest states are too close to rank with confidence. Its opposed V moments are equal, as in an antiferromagnet, and it counts as ferrimagnetic only because no symmetry relates their sites.", "The gap depends on the order: in r²SCAN+U and on the same k-points, another state, with a net moment of 0.5 μB per formula unit, has a gap that is 0.06 eV wider.", "The electrons with a U may settle in several states, and this is the lowest that a search found in this cell."]}, "run_times": {"this_property": ["r²SCAN+U single point with electric field gradients (40 atoms, 144 k-points, spin-polarised): 3.2 min on 16 vCPUs (AMD EPYC).", "r²SCAN+U single point (40 atoms, 144 k-points, spin-polarised): 6.2 min on 16 vCPUs (AMD EPYC).", "Together these used 2.5 vCPU-hours."]}}